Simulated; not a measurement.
{"formula": "La4NiSn3", "space_group": "Pmm2", "property": "electric field gradients and quadrupole couplings", "method": {"name": "r²SCAN", "program": "our DFT code", "known_error": "In our tests on 74 crystals, none a known magnet or with a U, 83 quadrupole couplings lay typically 10% from the measured ones, but small ones can be far off, and in four salts with nearly degenerate d orbitals Fe's Mössbauer splittings were mostly 1.6 to 3 times too large."}, "notes": ["The gradients are for atoms at rest. Vzz is the tensor's principal value of largest size. A coupling is the size of eQVzz/h, for the isotope's tabulated quadrupole moment Q (Stone, IAEA, INDC(NDS)-0833, 2021). A site's number counts its element's sites in the structure's order.", "Spin–orbit coupling is left out, which can move the gradients at and beside Sn. In our tests it moved some heavy elements' by next to nothing, and Bi's in Bi₂Se₃ by over half.", "The gradient at Ni is less sure than the known error says. In our repeats of gradients over 0.3 × 10²¹ V/m² that passed our other checks, our DFT code's and VASP's sizes differed by over a quarter at 17 of 48 sites of Ni and 12 of 44 of Ir, against 4% of all others.", "The gradients are those of the magnetic state, whose order, uneven filling of the orbitals or slight distortion can give a site a gradient or an asymmetry that the structure's symmetry forbids. Where it makes a site's atoms differ, the largest is given. An NQR line leaves out the hyperfine field of that order, which would split it."], "caution": "Some of these results are doubtful; see the notes after them.", "values": {"sites": {"La1": {"Vzz_1e21_V_per_m2": -3.39, "asymmetry": 0.78, "Vzz_axis": "along b", "isotope": "139La", "quadrupole_coupling_size_MHz": 16.9, "highest_NQR_line_MHz": 3.39}, "La2": {"Vzz_1e21_V_per_m2": 11.9, "asymmetry": 0.04, "Vzz_axis": "along c (towards a neighbouring Sn)", "isotope": "139La", "quadrupole_coupling_size_MHz": 59.4, "highest_NQR_line_MHz": 12.7}, "La3": {"Vzz_1e21_V_per_m2": 1.66, "asymmetry": 0.18, "Vzz_axis": "along c (towards a neighbouring Sn)", "isotope": "139La", "quadrupole_coupling_size_MHz": 8.27, "highest_NQR_line_MHz": 1.77}, "La4": {"Vzz_1e21_V_per_m2": 1.86, "asymmetry": 0.41, "Vzz_axis": "along a", "isotope": "139La", "quadrupole_coupling_size_MHz": 9.25, "highest_NQR_line_MHz": 1.95}, "Ni": {"Vzz_1e21_V_per_m2": -3.61, "asymmetry": 0.01, "isotope": "61Ni", "quadrupole_coupling_size_MHz": 14.1, "highest_NQR_line_MHz": 7.07}, "Sn1": {"Vzz_1e21_V_per_m2": -15.7, "asymmetry": 0.22}, "Sn2": {"Vzz_1e21_V_per_m2": -7.1, "asymmetry": 0.07}, "Sn3": {"Vzz_1e21_V_per_m2": -12.7, "asymmetry": 0.22}}}, "structure": {"cell": {"a": 4.526, "b": 4.626, "c": 11.571}, "sites": [["La", "1a", 0, 0, 0], ["La", "1b", 0, 0.5, 0.4576], ["La", "1c", 0.5, 0, 0.6957], ["La", "1d", 0.5, 0.5, 0.2044], ["Ni", "1a", 0, 0, 0.2732], ["Sn", "1b", 0, 0.5, 0.7512], ["Sn", "1c", 0.5, 0, 0.4041], ["Sn", "1d", 0.5, 0.5, 0.9249]], "relaxed_in": "r²SCAN", "starting_structure": "a guess, made by putting other elements into a known structure and scaling its cell"}, "ground_state": {"method": "r²SCAN", "program": "our DFT code", "energy_above_hull_meV_per_atom": 135, "magnetic_order": "ferrimagnetic", "kind_of_order_is_decided_in_this_method": false}, "notes_on_the_results": {"notes": ["At Ni, Sn1, Sn2 and Sn3, a coarser mesh of k-points may change the gradient by up to a quarter, or by 0.04 × 10²¹ V/m² where it is small.", "The remaining notes are on the crystal's structure and ground state.", "The crystal's relaxation moved far from the starting structure.", "The magnetic order is undecided, since the lowest states are too close to rank with confidence. DFT often gives a metal weak moments that the real one lacks, so this one's may not be real."]}, "run_times": {"this_property": ["Our DFT code, r²SCAN single point with electric field gradients, 2 runs (8 atoms, spin-polarised): 4.2 min (792 k-points) and 6.9 min (1,560 k-points) on 16 vCPUs (Intel Xeon)."]}}